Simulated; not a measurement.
{"formula": "Ra3Y2O5Cl2", "space_group": "I4/mmm", "property": "electric field gradients and quadrupole couplings", "method": {"name": "r²SCAN", "program": "dft", "known_error": "In our tests on 74 crystals, 83 quadrupole couplings of various elements lay typically 10% from the measured ones, and within 25% four times in five, though small ones can be far off."}, "notes": ["The gradients are for atoms at rest. Vzz is the tensor's principal value of largest size. A coupling is the size of eQVzz/h, for the isotope's tabulated quadrupole moment Q (Stone, IAEA, INDC(NDS)-0833, 2021). A site's number counts its element's sites in the structure's order.", "We haven't compared a gradient at Ra1 and Ra2 with measurement, so the known error doesn't cover it.", "The values leave out spin–orbit coupling.", "The remaining notes are on the crystal's structure and ground state.", "Nearly all the compounds of Ra from which the hull is built are copies of like elements' compounds, so a missing competing phase is likelier than usual.", "The gap in r²SCAN is typically 20 to 30% too narrow, by our tests."], "values": {"sites": {"Ra1": {"Vzz_1e21_V_per_m2": 2.75, "asymmetry": 0.0}, "Ra2": {"Vzz_1e21_V_per_m2": -0.141, "asymmetry": 0.0}, "Y": {"Vzz_1e21_V_per_m2": 11.8, "asymmetry": 0.0}, "O1": {"Vzz_1e21_V_per_m2": -3.08, "asymmetry": 0.0, "isotope": "17O", "quadrupole_coupling_size_MHz": 1.91, "highest_NQR_line_MHz": 0.572}, "O2": {"Vzz_1e21_V_per_m2": -2.39, "asymmetry": 0.71, "isotope": "17O", "quadrupole_coupling_size_MHz": 1.48, "highest_NQR_line_MHz": 0.411}, "Cl": {"Vzz_1e21_V_per_m2": 1.36, "asymmetry": 0.0, "Vzz_axis": "along c (towards a neighbouring Y)", "isotope": "35Cl", "quadrupole_coupling_size_MHz": 2.69, "highest_NQR_line_MHz": 1.34}}}, "structure": {"cell": {"a": 4.473, "c": 25.457}, "sites": [["Ra", "2a", 0, 0, 0], ["Ra", "4e", 0, 0, 0.1615], ["Y", "4e", 0, 0, 0.4163], ["O", "2b", 0, 0, 0.5], ["O", "8g", 0, 0.5, 0.0946], ["Cl", "4e", 0, 0, 0.2964]], "relaxed_in": "r²SCAN", "starting_structure": "a guess, made by putting other elements into another crystal's structure, with its cell estimated from like compounds, by learned potentials and a fit to DFT's volumes"}, "ground_state": {"method": "r²SCAN", "program": "dft", "energy_above_hull_meV_per_atom": 0, "magnetic_order": "none"}, "notes_on_the_results": {"notes": ["By Löwdin's projections, Cl's p orbital along the axis of Vzz holds 1.81 electrons, and the two across it 1.82 each on average. These counts move charge from anions to cations, so they compare only between sites with like neighbours, and to about 0.03 electron. In our tests an imbalance of under 0.2 electron followed the gradient poorly."]}, "run_times": {"this_property": ["r²SCAN single point with electric field gradients (12 atoms, 144 k-points): 21 s on 4 vCPUs (Intel Xeon).", "r²SCAN single point (12 atoms, 144 k-points): 29 s on 4 vCPUs (Intel Xeon).", "Together these used 3.3 vCPU-minutes."]}}